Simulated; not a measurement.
{"material": "Fm-3m HfN(100) on Cmcm SrSn(111)", "family": "joints between two conductors", "design": {"substrate": "SrSn", "film": "HfN", "fit": 1}, "method": "One abrupt interface between two stoichiometric slabs in vacuum, at 0 K, with the film strained to the substrate. Indices are on the axes of each space group's standard setting. Each crystal was relaxed beforehand in r²SCAN+rVV10 in VASP. The learned potential PET-MAD ranked its faces and endings, and with D3 chose the arrangement, and but for magnetic metals and some other magnets set the film's thinning and inner displacements and each slab's far face, which DFT holds as they are. r²SCAN+rVV10 in our DFT code (PAW, 480 eV, dipole correction) relaxed up to 6 Å on each side of the interface, and the same atoms of each slab alone, for up to three pairs of endings. The values are those of the pair with the highest work of separation less the cost of its two cuts, which is the potential's less what the bare slabs gain in DFT.", "check_against_measurements": {"summary": "The works were compared with published values for 30 pairs. The 6 pairs of solid elements, whose values rest on estimated surface energies, were 0.27 J/m² off (root mean square), but the 24 of a metal on a carbide, nitride or boride, mostly measured as liquid drops and then raised by 28% (the median by which the solid metals' calculated surface energies exceed their liquids' measured surface tensions), were 1.3 J/m² too high on average, and their differences hardly beat predicting none (1.15 against 1.26 J/m²). The work functions of 41 faces, nearly all of elements, were 0.31 eV off, and 0.11 eV too low on average. Works between other compounds, and the distance, are unchecked. About a fifth of the library was added after this comparison: most of its magnets, ordered alloys and semimetals, every crystal of over 24 atoms, and those with Pr, Nd or a noble gas.", "properties": {"work of separation": {"bar": "missed, with an error in a change of 1.18 J/m², against a bar of 0.45 and 1.44 for predicting no change", "least_change_taken_as_resolved": "1.45 J/m²"}, "contact potential": {"bar": "missed, with an error in a change of 0.41 eV, against a bar of 0.30 and 0.82 for predicting no change", "least_change_taken_as_resolved": "0.45 eV"}}}, "warnings": ["Nothing tests how far the two crystals would react in time, or whether this interface could be grown. Other faces, endings or oxygen contents can give very different values."], "substrate": {"formula": "SrSn", "space_group": "Cmcm", "lattice_lengths_A": [5.071, 12.067, 4.5], "face": "(111)", "cells_in_the_ending": 1, "outer_planes_before_relaxing": "SrSn, SrSn at 1.0 Å", "on_the_relaxed_bare_face": "each element's outermost atom lies at a depth of 0.0 Å for Sn and 0.1 Å for Sr", "bare_work_function_eV": 3.46}, "film": {"formula": "HfN", "space_group": "Fm-3m", "lattice_lengths_A": [4.514, 4.514, 4.514], "face": "(100)", "cells_in_the_ending": 1, "outer_planes_before_relaxing": "HfN, HfN at 2.3 Å", "on_the_relaxed_bare_face": "each element's outermost atom lies at a depth of 0.0 Å for N and 0.2 Å for Hf", "note": "The lattice lengths are the unstrained crystal's, and the bare levels the strained film's.", "bare_work_function_eV": 2.24}, "fit": "8 cells of HfN(100) on 2 of SrSn(111), with [01-1] along [1-10], in 84.9 Å² and 128 atoms; the film is strained by +4.7% and −0.5% in the plane and −0.4% along its normal", "values": {"work_of_separation_J_per_m2": 1.09, "shortest_distance_across_A": 2.81, "contact_potential_eV": -1.22}, "standard_errors": {}, "definitions": {"work_of_separation_J_per_m2": "The energy to part the interface into two relaxed slabs, with the film still strained.", "shortest_distance_across_A": "The shortest distance between an atom of the substrate and one of the film.", "contact_potential_eV": "The film's work function less the substrate's, on the bare faces that join."}, "search": ["the learned potential PET-MAD, with D3's dispersion, relaxed 32 placings, and has a work of separation of 1.00 J/m² for this one", "SrSn ends, before relaxing and in one cell of its face, in SrSn, SrSn at 1.0 Å", "HfN ends, before relaxing and in one cell of its face, in HfN, HfN at 2.3 Å"], "other_endings": [], "bonding": "shortest distance across 2.81 Å (N–Sn, the film's atom first); contacts within 1.17 times their covalent radii and 0.7 Å of both atoms' shortest: N–Sr 2.4 per nm² at 2.84–3.02 Å, Hf–Sn 7.1 per nm² at 3.11–3.58 Å, Hf–Sr 7.1 per nm² at 3.46–4.22 Å", "structure": {"cell_A": [[6.545, 0.0, 0.0], [-2.616, 12.977, 0.0], [0.0, 0.0, 38.4]], "symbols": "Sn Sr Sr Sn Sn Sr Sr Sn Sn Sr Sr Sn Sn Sr Sr Sn Sn Sr Sr Sn Sn Sr Sr Sn Sn Sr Sr Sn Sn Sr Sr Sn Hf N Hf N Hf N Hf N Hf N Hf N Hf N Hf N Hf N Hf N Hf N Hf N Hf N Hf N Hf N Hf N Hf N Hf N Hf N Hf N Hf N Hf N Hf N Hf N Hf N Hf N Hf N Hf N Hf N Hf N Hf N Hf N Hf N Hf N Hf N Hf N Hf N Hf N Hf N Hf N Hf N Hf N Hf N Hf N Hf N Hf N Hf N Hf N", "substrate_atoms": 32, "positions_from_the_learned_potential_A": [[5.71, 4.01, 6.9], [5.37, 0.59, 7.04], [2.38, 3.19, 7.73], [4.08, 6.2, 7.87], [3.76, 0.78, 10.08], [5.45, 3.83, 10.29], [2.41, 6.35, 11.0], [2.11, 2.92, 11.2], [3.82, 3.95, 13.41], [3.46, 0.54, 13.54], [0.45, 3.04, 14.23], [2.13, 6.09, 14.47], [1.86, 0.61, 16.7], [3.32, 3.63, 16.95], [0.32, 6.34, 17.31], [0.03, 2.93, 17.68], [1.13, 10.5, 6.9], [0.79, 7.07, 7.04], [4.35, 9.68, 7.73], [-0.5, 12.69, 7.87], [-0.82, 7.27, 10.08], [0.87, 10.32, 10.29], [-2.17, 12.84, 11.0], [4.07, 9.41, 11.2], [-0.75, 10.46, 13.32], [-1.13, 7.03, 13.51], [2.41, 9.52, 14.2], [-2.45, 12.6, 14.39], [3.76, 7.18, 16.75], [-1.13, 10.16, 16.63], [2.59, 12.81, 17.34], [1.92, 9.39, 17.45], [-0.26, 3.14, 31.31], [4.57, 1.52, 31.5], [4.56, 1.51, 29.17], [-0.26, 3.14, 29.19], [-0.26, 3.14, 26.93], [4.56, 1.52, 26.93], [4.55, 1.5, 24.68], [-0.26, 3.14, 24.74], [-0.24, 3.13, 22.52], [4.57, 1.53, 22.38], [4.64, 1.61, 20.23], [-0.28, 3.16, 20.38], [3.01, 3.14, 31.31], [1.3, 1.52, 31.5], [1.29, 1.51, 29.17], [3.01, 3.14, 29.19], [3.01, 3.14, 26.93], [1.29, 1.52, 26.93], [1.3, 1.51, 24.68], [3.01, 3.14, 24.7], [2.99, 3.12, 22.44], [1.3, 1.51, 22.34], [1.32, 1.46, 20.07], [3.06, 3.16, 20.14], [-0.1, 6.38, 31.31], [4.73, 4.76, 31.5], [4.73, 4.76, 29.17], [-0.1, 6.38, 29.19], [-0.1, 6.38, 26.93], [4.73, 4.76, 26.93], [4.72, 4.76, 24.69], [-0.1, 6.38, 24.7], [-0.08, 6.39, 22.44], [4.73, 4.77, 22.4], [4.73, 4.81, 20.27], [-0.08, 6.37, 20.1], [3.18, 6.38, 31.31], [1.46, 4.76, 31.5], [1.45, 4.76, 29.17], [3.18, 6.38, 29.19], [3.17, 6.38, 26.93], [1.45, 4.76, 26.93], [1.46, 4.76, 24.68], [3.18, 6.38, 24.72], [3.15, 6.38, 22.48], [1.46, 4.75, 22.39], [1.42, 4.66, 20.22], [3.18, 6.39, 20.27], [0.07, 9.63, 31.31], [4.9, 8.0, 31.5], [4.89, 8.0, 29.17], [0.07, 9.63, 29.19], [0.06, 9.63, 26.93], [4.89, 8.0, 26.93], [4.89, 8.0, 24.68], [0.07, 9.63, 24.72], [0.06, 9.62, 22.48], [4.9, 7.99, 22.4], [4.88, 8.02, 20.26], [0.0, 9.63, 20.25], [3.34, 9.63, 31.31], [1.62, 8.0, 31.5], [1.62, 8.0, 29.17], [3.34, 9.63, 29.19], [3.34, 9.63, 26.93], [1.62, 8.0, 26.93], [1.61, 8.0, 24.69], [3.34, 9.63, 24.73], [3.32, 9.61, 22.5], [1.61, 8.01, 22.39], [1.64, 8.0, 20.18], [3.4, 9.62, 20.32], [0.23, 12.87, 31.31], [-1.48, 11.25, 31.5], [-1.49, 11.25, 29.17], [0.23, 12.87, 29.19], [0.23, 12.87, 26.93], [-1.49, 11.25, 26.93], [-1.49, 11.26, 24.68], [0.23, 12.87, 24.7], [0.23, 12.88, 22.44], [-1.49, 11.25, 22.41], [-1.51, 11.25, 20.3], [0.26, 12.84, 20.2], [3.5, 12.87, 31.31], [1.79, 11.25, 31.5], [1.78, 11.25, 29.17], [3.5, 12.87, 29.19], [3.5, 12.87, 26.93], [1.78, 11.25, 26.93], [1.78, 11.25, 24.68], [3.5, 12.87, 24.7], [3.5, 12.88, 22.43], [1.78, 11.24, 22.39], [1.74, 11.15, 20.24], [3.47, 12.84, 20.14]], "relaxed_positions_A": [[5.71, 4.01, 6.9], [5.37, 0.59, 7.04], [2.38, 3.19, 7.73], [4.08, 6.2, 7.87], [3.76, 0.78, 10.08], [5.45, 3.83, 10.29], [2.41, 6.35, 11.0], [2.11, 2.92, 11.2], [3.8, 3.92, 13.4], [3.46, 0.51, 13.54], [0.44, 3.01, 14.22], [2.12, 6.07, 14.47], [1.83, 0.53, 16.75], [3.31, 3.59, 16.95], [0.31, 6.31, 17.33], [0.03, 2.89, 17.63], [1.13, 10.5, 6.9], [0.79, 7.07, 7.04], [4.35, 9.68, 7.73], [-0.5, 12.69, 7.87], [-0.82, 7.27, 10.08], [0.87, 10.32, 10.29], [-2.17, 12.84, 11.0], [4.07, 9.41, 11.2], [-0.77, 10.43, 13.31], [-1.14, 7.0, 13.54], [2.4, 9.51, 14.19], [-2.42, 12.58, 14.39], [3.76, 7.12, 16.76], [-1.13, 10.1, 16.64], [2.56, 12.76, 17.32], [1.95, 9.35, 17.46], [-0.25, 3.15, 31.33], [4.58, 1.53, 31.52], [4.57, 1.53, 29.19], [-0.25, 3.15, 29.22], [-0.26, 3.15, 26.95], [4.57, 1.53, 26.95], [4.57, 1.52, 24.68], [-0.25, 3.15, 24.78], [-0.25, 3.14, 22.53], [4.57, 1.53, 22.4], [4.64, 1.62, 20.26], [-0.27, 3.18, 20.41], [3.02, 3.15, 31.33], [1.3, 1.53, 31.52], [1.3, 1.53, 29.19], [3.02, 3.15, 29.22], [3.02, 3.15, 26.95], [1.3, 1.53, 26.95], [1.3, 1.52, 24.7], [3.01, 3.14, 24.76], [3.02, 3.15, 22.49], [1.31, 1.52, 22.38], [1.3, 1.51, 20.15], [3.05, 3.17, 20.19], [-0.09, 6.39, 31.33], [4.74, 4.77, 31.52], [4.73, 4.77, 29.19], [-0.09, 6.39, 29.22], [-0.09, 6.39, 26.95], [4.73, 4.77, 26.95], [4.73, 4.78, 24.7], [-0.1, 6.39, 24.75], [-0.08, 6.39, 22.49], [4.73, 4.78, 22.41], [4.73, 4.82, 20.28], [-0.08, 6.39, 20.14], [3.18, 6.39, 31.33], [1.47, 4.77, 31.52], [1.46, 4.77, 29.19], [3.18, 6.39, 29.22], [3.18, 6.39, 26.95], [1.46, 4.77, 26.95], [1.46, 4.77, 24.69], [3.18, 6.4, 24.77], [3.15, 6.39, 22.52], [1.46, 4.77, 22.42], [1.43, 4.68, 20.27], [3.18, 6.42, 20.31], [0.08, 9.64, 31.33], [4.91, 8.02, 31.52], [4.9, 8.01, 29.19], [0.08, 9.64, 29.22], [0.07, 9.64, 26.95], [4.9, 8.02, 26.95], [4.9, 8.02, 24.69], [0.08, 9.65, 24.77], [0.05, 9.63, 22.52], [4.9, 8.01, 22.41], [4.88, 8.04, 20.29], [0.02, 9.65, 20.29], [3.35, 9.64, 31.33], [1.63, 8.02, 31.52], [1.63, 8.01, 29.19], [3.35, 9.64, 29.22], [3.34, 9.64, 26.95], [1.63, 8.02, 26.95], [1.62, 8.01, 24.69], [3.33, 9.63, 24.78], [3.34, 9.64, 22.53], [1.62, 8.02, 22.42], [1.63, 8.02, 20.24], [3.39, 9.63, 20.36], [0.24, 12.88, 31.33], [-1.48, 11.26, 31.52], [-1.48, 11.26, 29.19], [0.24, 12.88, 29.22], [0.24, 12.88, 26.95], [-1.48, 11.26, 26.95], [-1.49, 11.27, 24.69], [0.22, 12.88, 24.75], [0.26, 12.91, 22.49], [-1.48, 11.27, 22.41], [-1.49, 11.29, 20.29], [0.24, 12.85, 20.25], [3.51, 12.88, 31.33], [1.8, 11.26, 31.52], [1.79, 11.26, 29.19], [3.51, 12.88, 29.22], [3.51, 12.88, 26.95], [1.79, 11.26, 26.95], [1.8, 11.27, 24.69], [3.52, 12.89, 24.76], [3.5, 12.89, 22.49], [1.78, 11.26, 22.42], [1.76, 11.16, 20.27], [3.48, 12.87, 20.19]], "largest_force_eV_per_A": 0.037}, "run_times": ["structure search with the learned potential PET-MAD and D3 (128 atoms): 102 s on 16 vCPUs (AMD EPYC).", "r²SCAN+rVV10 relaxation of a slab in our DFT code, 3 runs (32 to 128 atoms): 83 to 1,020 s each on 16 vCPUs (Intel Xeon).", "r²SCAN+rVV10 single point of a slab in our DFT code (128 atoms): 256 s on 60 vCPUs (AMD EPYC).", "r²SCAN+rVV10 single point of a slab in our DFT code, 2 runs (32 to 96 atoms): 57 to 256 s each on 16 vCPUs (Intel Xeon)."]}